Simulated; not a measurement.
{"formula": "Sc5Mo2", "space_group": "I4/mmm", "property": "orbital make-up of the electronic states", "method": {"name": "r²SCAN, with Löwdin's projections of the states", "program": "our DFT code", "known_error": "In our tests on 61 crystals, our DFT code and VASP agreed within 0.05 eV on a centre and 1 point on a share nine times in ten, but another choice of orbitals often changes a share by 10 to 60% of itself, and typically moves a centre by 0.1 eV, or by 0.3 for an early metal's d and 0.7 for a metal's p."}, "notes": ["Our DFT code projects the states on free atoms' orbitals, made orthogonal by Löwdin's method, and our own script averages over energy, so counts and shares are approximate.", "A shell's centre is the mean energy of the middle 80% of its filled states, over all its element's atoms, and its marks are the means around their 10% and 90% points. Its count includes its share of the bonds, so a formally empty shell has one too.", "Energies are from the Fermi level, and states are counted down to −17 eV. A shell may have gaps between its marks, so its centre is a mean and needn't be a level. Weight in a distant band can pull a mark far out, and the centre too.", "Densities of states are of both spins, and are converged to about 5%, except beside narrow peaks and in dips. Those at the Fermi level are averaged over about 0.1 eV, so beside a steep edge they take in its tail.", "The rest of the states lies in shells that aren't named, such as most elements' outer s, or in no orbital, as between the atoms. Most metals' empty p shells aren't projected on, so their neighbours' counts and shares take in part of that weight.", "The d shell of Sc is wide enough to take in part of the neighbours' states, so its weight in the filled states and at the Fermi level can be too high.", "The remaining notes are on the crystal's structure and ground state.", "r²SCAN can give a metal moments that are too large, or that the real one lacks, and can choose the wrong order."], "caution": "The crystal's structure or ground state is in some doubt; see the notes after the results.", "values": {"filled_shells": {"Sc 3d": {"electrons_per_atom": 1.8, "centre_eV": -1.05, "lower_mark_eV": -2.5, "upper_mark_eV": -0.2}, "Mo 4d": {"electrons_per_atom": 5.4, "centre_eV": -2.05, "lower_mark_eV": -3.6, "upper_mark_eV": -0.6}}, "states_at_the_fermi_level_per_eV_per_atom": 0.63, "mean_states_per_eV_per_atom_in_ranges_from_the_fermi_level": {"−1.5 to 0 eV": 1.13, "−0.3 to 0 eV": 0.95, "0 to 0.3 eV": 0.84, "0 to 1.5 eV": 1.26}, "shares_at_the_fermi_level_percent": {"Sc 3d": 63, "Mo 4d": 20, "the rest": 17}, "states_at_the_fermi_level_per_eV_per_atom_of_its_element": {"Sc 3d": 0.56, "Mo 4d": 0.45}}, "structure": {"cell": {"a": 3.235, "c": 29.313}, "sites": [["Sc", "2a", 0, 0, 0], ["Sc", "4e", 0, 0, 0.1659], ["Sc", "4e", 0, 0, 0.4207], ["Mo", "4e", 0, 0, 0.2735]], "relaxed_in": "r²SCAN", "starting_structure": "a calculated one from the Alexandria database"}, "ground_state": {"method": "r²SCAN", "program": "our DFT code", "energy_above_hull_meV_per_atom": 50, "magnetic_order": "antiferromagnetic", "kind_of_order_is_decided_in_this_method": false}, "notes_on_the_results": {"notes": ["Within 1.5 eV of the Fermi level the density of states, per eV and atom and averaged over about 0.1 eV, is highest (1.50) at +0.85 eV. Within 1.5 eV of the Fermi level it is lowest (0.63) at the Fermi level.", "The remaining notes are on the crystal's structure and ground state.", "The magnetic order is undecided, since the lowest states are too close to rank with confidence."]}, "run_times": {"this_property": ["Our DFT code, r²SCAN single point with density of states, 2 runs (14 atoms, 363 k-points, 1,200-point k-mesh for the density of states, spin-polarised): 49 to 67 s each on 16 vCPUs (AMD EPYC)."]}}